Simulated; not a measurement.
{"subject": "A step of wet etching: the Ge–O bond of Ge(OH)₃–OSiH₃, attacked in water by H₂SO₄, with 3 further water molecules", "context": "The cluster is a free molecule that stands for one site of SiGe's oxide, with no lattice to hold it. The etchant is met in hot sulfuric acid. Clusters and etchants are crossed systematically, so this needn't be a workable etch, and one step's rate isn't a film's etch rate.", "cluster_smiles": "[OH][Ge:1]([OH])([OH])[O:2][SiH3]", "etchant_smiles": "[OH:3]S(O)(=O)=O", "numbered_atoms": "1 is the centre, 2 leaves it, and 3 or an atom like it attacks. Protons on N, O, S and halogens are free to move, so the names are of the starting forms.", "total_charge": 0, "method": {"search": "A learned potential (OrbMol-v2), with a correction for the solvent that we fitted to DFT, searched at random for the complexes, intermediates and saddles, with protons passing directly or by way of the other molecules. It kept only paths on which the named etchant breaks the named bond, though a water may bind the centre too, and which leave the cluster's other bonds whole. So an attack by another of the molecules, on another bond or on a capping group may be faster. Most of that search ran on a quicker network that we taught to copy the potential, which then refined the lowest. All structures are closed shells, so no path by way of radicals, or of the solid's own electrons and holes, was searched.", "structures_and_vibrations": "B3LYP-D4 in PySCF, in a C-PCM continuum of water with SMD's radii (but at least 2 Å for metals), then converged the lowest candidates, followed each saddle downhill to both its ends by relaxations in short steps, and gave the vibrations, by differences of its forces. Its basis is def2-SVP on H to F, and def2-TZVP on heavier atoms without the main groups' f functions, with diffuse functions on N, chalcogens and halogens. Every structure, vibration and energy here is from DFT or beyond. ", "energies": "Final energies are single points by PySCF, in the def2-TZVPD basis with density fitting, in SMD's continuum of water at 25 °C, with SMD18's radii for Br and I and at least 2 Å for each metal. Elements past Kr have def2's scalar-relativistic core potentials, and there is no other relativity, no spin–orbit coupling and no counterpoise correction. The second continuum is C-PCM, with 1.2 times the van der Waals radii (1.32 Å for H, and at least 2.4 Å for metals) and no surface tensions. The values in a vacuum are on the same structures. There most ions with two or more negative charges don't bind their last electrons, which only the basis holds in. CCSD(T) is a composite estimate of its basis limit in a vacuum, with ωB97M-V's solvation energy added: Hartree–Fock in quadruple zeta, MP2's correlation extrapolated from triple and quadruple zeta (both by PySCF), and Psi4's DLPNO-CCSD(T) less its local MP2 in triple zeta, with its normal cut-offs, but for a tight one on pairs and looser ones on triples. The bases are jun-cc-pV(n+d)Z for H, B to F and Al to Cl, cc-pwCVnZ for the d block, and aug-cc-pwCVnZ less its highest diffuse shell for the heavier p block, with core potentials from Cu on. The d block's outer cores and the heavier p block's d shells are correlated, and other cores are frozen. On 14 small reactions of ours, the local approximation was 0.014 eV (0.6% of their mean size) from canonical CCSD(T) on average, and at most 0.04 eV (3%), and bound every complex a little too weakly.", "charges_and_bond_orders": "Charges, Wiberg's bond orders (both in intrinsic atomic orbitals) and frontier levels are ωB97M-V's in SMD. Atoms are numbered by their lines in that point's own structure, and angles are in degrees.", "free_energies": "A free energy adds to each method's energy the zero-point and thermal terms of a rigid rotor and harmonic oscillator, with Grimme's free-rotor entropy for soft modes, at 1 mol/L. Each state is the lowest arrangement that was found for it, with no symmetry number or entropy of conformers, so values are for one bond. Changes of conformer and of hydrogen bonds, the moves of protons away from an intermediate's centre or within the reactants' and products' complexes, and a metal's uptake of water are all taken to be fast.", "barriers_and_rates": "The barrier is the largest rise in free energy along the path, from the separate reactants, their complex, or any intermediate that is reached before that rise's top. B3LYP-D4, with estimated thermal terms, judges which minima off the path are so reached. But where such a minimum seemed deep enough to raise the barrier, and its way in lay within about 30 kJ/mol of that top, ωB97M-V at 25 °C settles it for all methods. Every method's barrier is along the path that is lowest by ωB97M-V, which needn't be its own lowest. Rates are Eyring's, with no tunnelling or recrossing. The continuum is that of pure water at 25 °C at every temperature, which is a rough stand-in for a hot or concentrated bath, and its own entropy is counted in the energy. Bringing molecules together costs a gas's entropy here, so a barrier from the separate reactants probably grows too fast with temperature, by roughly 15 kJ/mol in 100 K, and these rates give no reliable activation energy."}, "known_errors": "These calculations missed their check against measurements, in every method. On 31 measured rates of molecules in water, ωB97M-V's barriers are 13 kJ/mol (17%) off on average, which is over a hundredfold in rate. It orders 49 of 53 clearly different pairs of molecules' rates rightly, but its differences are about as far off as the measured ones are large. Against 19 etch rates of Si, Ge and their compounds, each taken as one site's barrier, it's 27 kJ/mol (30%) off, and orders only 16 of 21 clear pairs rightly, so it doesn't predict selectivities. Its 22 activation energies are 30 kJ/mol (51%) too low on average. No molecule tested an oxidation, fluoride's attack on Si, or any bond of Si or Ge but Si–O, and nothing tested HfO₂, ZrO₂, a low-k film or any III–V compound but AlN. In our own tests, three new searches in place of the one, with an earlier and less thorough way of following them up, moved 102 barriers by 4 kJ/mol (6%) on average, 13 of them by over 10, and by at most 26. Converging and vibrating the structures again in a triple-zeta basis on every atom moved 21 smaller cases' barriers by 1.2 kJ/mol (1.4%) on average, and by at most 4. The forces leave out the grid's response. Adding it, on a finer grid, moved 34 structures' free energies by 0.3 kJ/mol on average (0.4% of a typical barrier), and by at most 3.", "separate_reactants": {"about": "The zero of every level is the cluster alone at 1 mol/L, and the etchant together with its waters at 1 mol/L, each in the continuum. That leaves out the coming together of HSO₄⁻ and H₃O⁺ from a dilute bath, whose free energy is +21 kJ/mol by ωB97M-V at 1 mol/L, from three waters round each.", "cluster": {"centre": "Ge2", "centre's_charge": 1.8, "centre's_neighbours": [{"atoms": "Ge2–O5", "group": "O(Si), which leaves", "length_ang": 1.762, "bond_order": 0.74, "charge": -0.98, "hydrogen_bonds_accepted": 0}, {"atoms": "Ge2–O1", "group": "OH", "length_ang": 1.772, "bond_order": 0.78, "charge": -0.86, "hydrogen_bonds_accepted": 0, "angle_from_the_leaving_atom": 102}, {"atoms": "Ge2–O3", "group": "OH", "length_ang": 1.771, "bond_order": 0.78, "charge": -0.87, "hydrogen_bonds_accepted": 0, "angle_from_the_leaving_atom": 113}, {"atoms": "Ge2–O4", "group": "OH", "length_ang": 1.771, "bond_order": 0.78, "charge": -0.87, "hydrogen_bonds_accepted": 0, "angle_from_the_leaving_atom": 112}], "highest_filled_eV": -11.138, "lowest_empty_eV": 0.47, "imaginary_modes_counted_as_real_per_cm": ["2i"]}, "etchant_with_its_waters": {"molecules": "HSO₄⁻ + H₃O⁺ + 2 H₂O", "highest_filled_eV": -10.471, "imaginary_modes_counted_as_real_per_cm": ["7i"]}}, "mechanism": "associative: the centre takes a new group, and the bond breaks afterwards", "lowest_path_found": [{"point": "the reactants' complex", "molecules": "GeSiH₆O₄ + HSO₄⁻ + H₃O⁺ + 2 H₂O", "free_energy_at_25_C_kJ_per_mol": {"ωB97M-V": 16.6, "PBE0-D3(BJ)": 10.7, "r²SCAN-D4": 10.8, "LC-ωPBE-D3(BJ)": 18.9, "ωB97M-V in C-PCM": 12.9}, "energy_without_thermal_terms_by_ωB97M-V_kJ_per_mol": -58.3, "centre": "Ge2", "centre's_charge": 1.8, "centre's_neighbours": [{"atoms": "Ge2–O5", "group": "O(Si), which leaves", "length_ang": 1.757, "bond_order": 0.76, "charge": -0.97, "hydrogen_bonds_accepted": 0}, {"atoms": "Ge2–O1", "group": "OH", "length_ang": 1.788, "bond_order": 0.72, "charge": -0.82, "hydrogen_bonds_accepted": 1, "angle_from_the_leaving_atom": 107}, {"atoms": "Ge2–O3", "group": "OH", "length_ang": 1.763, "bond_order": 0.81, "charge": -0.88, "hydrogen_bonds_accepted": 0, "angle_from_the_leaving_atom": 108}, {"atoms": "Ge2–O4", "group": "OH", "length_ang": 1.771, "bond_order": 0.78, "charge": -0.84, "hydrogen_bonds_accepted": 1, "angle_from_the_leaving_atom": 112}]}, {"point": "saddle 1", "what": "Between the two ends of its descents, Ge2–O9 forms and H17 moves from O10 to O4.", "unstable_mode_per_cm": "671i", "that_mode_mostly_changes": ["O4–H17", "O10–H17"], "free_energy_at_25_C_kJ_per_mol": {"ωB97M-V": 28.6, "PBE0-D3(BJ)": 27.2, "r²SCAN-D4": 20.5, "LC-ωPBE-D3(BJ)": 28.7, "ωB97M-V in C-PCM": 13.0}, "energy_without_thermal_terms_by_ωB97M-V_kJ_per_mol": -22.4, "centre": "Ge2", "centre's_charge": 1.76, "centre's_neighbours": [{"atoms": "Ge2–O5", "group": "O(Si), which leaves", "length_ang": 1.808, "bond_order": 0.66, "charge": -1.0, "hydrogen_bonds_accepted": 0}, {"atoms": "Ge2–O1", "group": "OH", "length_ang": 1.799, "bond_order": 0.7, "charge": -0.81, "hydrogen_bonds_accepted": 1, "angle_from_the_leaving_atom": 95}, {"atoms": "Ge2–O3", "group": "OH", "length_ang": 1.776, "bond_order": 0.78, "charge": -0.86, "hydrogen_bonds_accepted": 0, "angle_from_the_leaving_atom": 97}, {"atoms": "Ge2–O4", "group": "OH", "length_ang": 1.816, "bond_order": 0.65, "charge": -0.76, "hydrogen_bonds_accepted": 1, "angle_from_the_leaving_atom": 96}, {"atoms": "Ge2–O9", "group": "O(S)", "length_ang": 2.13, "bond_order": 0.34, "charge": -0.96, "hydrogen_bonds_accepted": 0, "angle_from_the_leaving_atom": 178}], "other_changing_bonds": [{"atoms": "O4–H17", "length_ang": 1.232, "bond_order": 0.38}, {"atoms": "O10–H17", "length_ang": 1.175, "bond_order": 0.45}]}, {"point": "intermediate 1", "what": "an adduct", "molecules": "GeSiH₇SO₈⁻ + H₃O⁺ + 2 H₂O", "free_energy_at_25_C_kJ_per_mol": {"ωB97M-V": 23.2, "PBE0-D3(BJ)": 24.3, "r²SCAN-D4": 18.1, "LC-ωPBE-D3(BJ)": 28.4, "ωB97M-V in C-PCM": 24.7}, "energy_without_thermal_terms_by_ωB97M-V_kJ_per_mol": -60.3, "centre": "Ge2", "centre's_charge": 1.74, "centre's_neighbours": [{"atoms": "Ge2–O5", "group": "O(Si), which leaves", "length_ang": 1.768, "bond_order": 0.74, "charge": -0.97, "hydrogen_bonds_accepted": 0}, {"atoms": "Ge2–O1", "group": "OH", "length_ang": 1.804, "bond_order": 0.71, "charge": -0.81, "hydrogen_bonds_accepted": 1, "angle_from_the_leaving_atom": 118}, {"atoms": "Ge2–O3", "group": "OH₂", "length_ang": 2.013, "bond_order": 0.41, "charge": -0.69, "hydrogen_bonds_accepted": 0, "angle_from_the_leaving_atom": 87}, {"atoms": "Ge2–O4", "group": "OH", "length_ang": 1.785, "bond_order": 0.76, "charge": -0.84, "hydrogen_bonds_accepted": 1, "angle_from_the_leaving_atom": 122}, {"atoms": "Ge2–O7", "group": "O(S)", "length_ang": 1.931, "bond_order": 0.5, "charge": -0.93, "hydrogen_bonds_accepted": 0, "angle_from_the_leaving_atom": 91}]}, {"point": "saddle 2", "what": "Between the two ends of its descents, H25 moves from O14 to O5.", "unstable_mode_per_cm": "519i", "that_mode_mostly_changes": ["O5–H25", "O14–H25"], "free_energy_at_25_C_kJ_per_mol": {"ωB97M-V": 35.5, "PBE0-D3(BJ)": 37.4, "r²SCAN-D4": 27.7, "LC-ωPBE-D3(BJ)": 39.0, "ωB97M-V in C-PCM": 21.5}, "energy_without_thermal_terms_by_ωB97M-V_kJ_per_mol": -31.2, "centre": "Ge2", "centre's_charge": 1.75, "centre's_neighbours": [{"atoms": "Ge2–O5", "group": "O(Si), which leaves", "length_ang": 1.933, "bond_order": 0.48, "charge": -0.89, "hydrogen_bonds_accepted": 1}, {"atoms": "Ge2–O1", "group": "OH₂", "length_ang": 1.974, "bond_order": 0.45, "charge": -0.7, "hydrogen_bonds_accepted": 0, "angle_from_the_leaving_atom": 179}, {"atoms": "Ge2–O3", "group": "OH", "length_ang": 1.775, "bond_order": 0.78, "charge": -0.85, "hydrogen_bonds_accepted": 0, "angle_from_the_leaving_atom": 88}, {"atoms": "Ge2–O4", "group": "OH", "length_ang": 1.775, "bond_order": 0.78, "charge": -0.85, "hydrogen_bonds_accepted": 0, "angle_from_the_leaving_atom": 94}, {"atoms": "Ge2–O11", "group": "O(S)", "length_ang": 1.829, "bond_order": 0.61, "charge": -0.92, "hydrogen_bonds_accepted": 0, "angle_from_the_leaving_atom": 89}], "other_changing_bonds": [{"atoms": "O5–H25", "length_ang": 1.212, "bond_order": 0.41}, {"atoms": "O14–H25", "length_ang": 1.204, "bond_order": 0.42}]}, {"point": "intermediate 2", "what": "an adduct", "molecules": "GeSiH₈SO₈ + 3 H₂O", "free_energy_at_25_C_kJ_per_mol": {"ωB97M-V": 35.3, "PBE0-D3(BJ)": 39.7, "r²SCAN-D4": 31.7, "LC-ωPBE-D3(BJ)": 40.6, "ωB97M-V in C-PCM": 20.0}, "energy_without_thermal_terms_by_ωB97M-V_kJ_per_mol": -35.1, "centre": "Ge2", "centre's_charge": 1.75, "centre's_neighbours": [{"atoms": "Ge2–O5", "group": "OH(Si), which leaves", "length_ang": 1.996, "bond_order": 0.41, "charge": -0.83, "hydrogen_bonds_accepted": 0}, {"atoms": "Ge2–O1", "group": "OH₂", "length_ang": 1.945, "bond_order": 0.48, "charge": -0.7, "hydrogen_bonds_accepted": 0, "angle_from_the_leaving_atom": 178}, {"atoms": "Ge2–O3", "group": "OH", "length_ang": 1.771, "bond_order": 0.78, "charge": -0.84, "hydrogen_bonds_accepted": 0, "angle_from_the_leaving_atom": 86}, {"atoms": "Ge2–O4", "group": "OH", "length_ang": 1.77, "bond_order": 0.79, "charge": -0.85, "hydrogen_bonds_accepted": 0, "angle_from_the_leaving_atom": 92}, {"atoms": "Ge2–O11", "group": "O(S)", "length_ang": 1.82, "bond_order": 0.63, "charge": -0.92, "hydrogen_bonds_accepted": 0, "angle_from_the_leaving_atom": 87}]}, {"point": "saddle 3", "what": "Between the two ends of its descents, H23 moves from O1 to O12.", "unstable_mode_per_cm": "469i", "that_mode_mostly_changes": ["O1–H23", "O12–H23"], "free_energy_at_25_C_kJ_per_mol": {"ωB97M-V": 38.7, "PBE0-D3(BJ)": 39.3, "r²SCAN-D4": 29.7, "LC-ωPBE-D3(BJ)": 41.2, "ωB97M-V in C-PCM": 28.4}, "energy_without_thermal_terms_by_ωB97M-V_kJ_per_mol": -26.7, "centre": "Ge2", "centre's_charge": 1.74, "centre's_neighbours": [{"atoms": "Ge2–O5", "group": "OH(Si), which leaves", "length_ang": 1.995, "bond_order": 0.41, "charge": -0.83, "hydrogen_bonds_accepted": 0}, {"atoms": "Ge2–O1", "group": "OH", "length_ang": 1.901, "bond_order": 0.55, "charge": -0.77, "hydrogen_bonds_accepted": 1, "angle_from_the_leaving_atom": 177}, {"atoms": "Ge2–O3", "group": "OH", "length_ang": 1.776, "bond_order": 0.78, "charge": -0.84, "hydrogen_bonds_accepted": 0, "angle_from_the_leaving_atom": 84}, {"atoms": "Ge2–O4", "group": "OH", "length_ang": 1.779, "bond_order": 0.78, "charge": -0.86, "hydrogen_bonds_accepted": 0, "angle_from_the_leaving_atom": 87}, {"atoms": "Ge2–O11", "group": "O(S)", "length_ang": 1.841, "bond_order": 0.6, "charge": -0.92, "hydrogen_bonds_accepted": 0, "angle_from_the_leaving_atom": 85}], "other_changing_bonds": [{"atoms": "O1–H23", "length_ang": 1.25, "bond_order": 0.38}, {"atoms": "O12–H23", "length_ang": 1.17, "bond_order": 0.45}]}, {"point": "intermediate 3", "what": "an adduct", "molecules": "GeSiH₇SO₈⁻ + H₃O⁺ + 2 H₂O", "free_energy_at_25_C_kJ_per_mol": {"ωB97M-V": 29.2, "PBE0-D3(BJ)": 33.1, "r²SCAN-D4": 25.9, "LC-ωPBE-D3(BJ)": 34.4, "ωB97M-V in C-PCM": 27.3}, "energy_without_thermal_terms_by_ωB97M-V_kJ_per_mol": -49.7, "centre": "Ge2", "centre's_charge": 1.73, "centre's_neighbours": [{"atoms": "Ge2–O5", "group": "OH(Si), which leaves", "length_ang": 2.021, "bond_order": 0.37, "charge": -0.82, "hydrogen_bonds_accepted": 0}, {"atoms": "Ge2–O1", "group": "OH", "length_ang": 1.78, "bond_order": 0.77, "charge": -0.87, "hydrogen_bonds_accepted": 0, "angle_from_the_leaving_atom": 87}, {"atoms": "Ge2–O3", "group": "OH", "length_ang": 1.807, "bond_order": 0.69, "charge": -0.82, "hydrogen_bonds_accepted": 1, "angle_from_the_leaving_atom": 87}, {"atoms": "Ge2–O4", "group": "OH", "length_ang": 1.777, "bond_order": 0.77, "charge": -0.85, "hydrogen_bonds_accepted": 0, "angle_from_the_leaving_atom": 84}, {"atoms": "Ge2–O10", "group": "O(S)", "length_ang": 1.927, "bond_order": 0.52, "charge": -0.94, "hydrogen_bonds_accepted": 0, "angle_from_the_leaving_atom": 176}]}, {"point": "saddle 4", "what": "Between the two ends of its descents, Ge2–O5 breaks.", "unstable_mode_per_cm": "57i", "that_mode_mostly_changes": ["Ge2–O5"], "free_energy_at_25_C_kJ_per_mol": {"ωB97M-V": 40.9, "PBE0-D3(BJ)": 40.9, "r²SCAN-D4": 38.5, "LC-ωPBE-D3(BJ)": 45.3, "ωB97M-V in C-PCM": 35.5}, "energy_without_thermal_terms_by_ωB97M-V_kJ_per_mol": -24.8, "centre": "Ge2", "centre's_charge": 1.78, "centre's_neighbours": [{"atoms": "Ge2–O5", "group": "OH(Si), which leaves", "length_ang": 2.918, "bond_order": 0.05, "charge": -0.9, "hydrogen_bonds_accepted": 1}, {"atoms": "Ge2–O1", "group": "OH", "length_ang": 1.756, "bond_order": 0.82, "charge": -0.85, "hydrogen_bonds_accepted": 0, "angle_from_the_leaving_atom": 66}, {"atoms": "Ge2–O3", "group": "OH", "length_ang": 1.788, "bond_order": 0.73, "charge": -0.82, "hydrogen_bonds_accepted": 1, "angle_from_the_leaving_atom": 79}, {"atoms": "Ge2–O4", "group": "OH", "length_ang": 1.759, "bond_order": 0.81, "charge": -0.84, "hydrogen_bonds_accepted": 0, "angle_from_the_leaving_atom": 80}, {"atoms": "Ge2–O10", "group": "O(S)", "length_ang": 1.819, "bond_order": 0.66, "charge": -0.91, "hydrogen_bonds_accepted": 0, "angle_from_the_leaving_atom": 170}], "other_imaginary_modes_counted_as_real_per_cm": ["9i"]}, {"point": "the products' complex", "molecules": "GeH₃SO₇⁻ + SiH₄O + H₃O⁺ + 2 H₂O", "free_energy_at_25_C_kJ_per_mol": {"ωB97M-V": 38.2, "PBE0-D3(BJ)": 34.1, "r²SCAN-D4": 32.9, "LC-ωPBE-D3(BJ)": 41.3, "ωB97M-V in C-PCM": 38.7}, "energy_without_thermal_terms_by_ωB97M-V_kJ_per_mol": -34.2, "centre": "Ge2", "centre's_charge": 1.8, "centre's_neighbours": [{"atoms": "Ge2–O5", "group": "OH(Si), which leaves", "length_ang": 3.584, "bond_order": 0, "charge": -0.88, "hydrogen_bonds_accepted": 1}, {"atoms": "Ge2–O1", "group": "OH", "length_ang": 1.76, "bond_order": 0.82, "charge": -0.84, "hydrogen_bonds_accepted": 0}, {"atoms": "Ge2–O3", "group": "OH", "length_ang": 1.768, "bond_order": 0.78, "charge": -0.82, "hydrogen_bonds_accepted": 1}, {"atoms": "Ge2–O4", "group": "OH", "length_ang": 1.765, "bond_order": 0.79, "charge": -0.83, "hydrogen_bonds_accepted": 1}, {"atoms": "Ge2–O11", "group": "O(S)", "length_ang": 1.811, "bond_order": 0.66, "charge": -0.91, "hydrogen_bonds_accepted": 0}]}], "barrier": {"at_25_C_kJ_per_mol": {"ωB97M-V": 40.9, "PBE0-D3(BJ)": 40.9, "r²SCAN-D4": 38.5, "LC-ωPBE-D3(BJ)": 45.3, "ωB97M-V in C-PCM": 38.7}, "range_over_the_methods_kJ_per_mol": 6.8, "that_range_as_percent_of_ωB97M-V's_barrier": 17, "by_ωB97M-V_it_runs": "from the separate reactants to saddle 4", "its_parts_by_ωB97M-V_kJ_per_mol": {"energy_in_a_vacuum": -58.6, "the_continuum": 33.8, "zero_point_energy": 8.4, "thermal_enthalpy": -0.5, "minus_T_times_entropy": 57.8}, "the_same_rise_by_the_structures'_B3LYP-D4_kJ_per_mol": 32.0}, "rates": [{"celsius": 25, "barrier_by_ωB97M-V_kJ_per_mol": 40.9, "log10_of_the_rate_per_second_with_1_mol_per_L_of_etchant_with_its_parts_together": {"ωB97M-V": 5.6, "PBE0-D3(BJ)": 5.6, "r²SCAN-D4": 6.0, "LC-ωPBE-D3(BJ)": 4.9, "ωB97M-V in C-PCM": 6.0}}, {"celsius": 80, "barrier_by_ωB97M-V_kJ_per_mol": 51.9, "log10_of_the_rate_per_second_with_1_mol_per_L_of_etchant_with_its_parts_together": {"ωB97M-V": 5.2, "PBE0-D3(BJ)": 5.2, "r²SCAN-D4": 5.5, "LC-ωPBE-D3(BJ)": 4.5, "ωB97M-V in C-PCM": 5.5}}, {"celsius": 160, "barrier_by_ωB97M-V_kJ_per_mol": 68.0, "log10_of_the_rate_per_second_with_1_mol_per_L_of_etchant_with_its_parts_together": {"ωB97M-V": 4.8, "PBE0-D3(BJ)": 4.7, "r²SCAN-D4": 5.1, "LC-ωPBE-D3(BJ)": 4.2, "ωB97M-V in C-PCM": 4.9}}], "another_path": {"mechanism": "associative: the centre takes a new group, and the bond breaks afterwards", "points": ["the reactants' complex", {"point": "held point 1", "what": "No lower saddle was found for this part, in which Ge2–O7 forms. In its place this is the structure relaxed with Ge2–O7 held apart, from which DFT falls to the bonded side when it's let go.", "force_left_on_that_bond_eV_per_ang": 0.05, "free_energy_at_25_C_kJ_per_mol": {"ωB97M-V": 38.2, "PBE0-D3(BJ)": 35.4, "r²SCAN-D4": 34.0, "LC-ωPBE-D3(BJ)": 39.7, "ωB97M-V in C-PCM": 46.3}, "energy_without_thermal_terms_by_ωB97M-V_kJ_per_mol": -32.2, "centre": "Ge2", "centre's_charge": 1.8, "centre's_neighbours": [{"atoms": "Ge2–O5", "group": "O(Si), which leaves", "length_ang": 1.75, "bond_order": 0.77, "charge": -0.96, "hydrogen_bonds_accepted": 0}, {"atoms": "Ge2–O1", "group": "OH", "length_ang": 1.779, "bond_order": 0.75, "charge": -0.83, "hydrogen_bonds_accepted": 1, "angle_from_the_leaving_atom": 111}, {"atoms": "Ge2–O3", "group": "OH", "length_ang": 1.789, "bond_order": 0.73, "charge": -0.81, "hydrogen_bonds_accepted": 1, "angle_from_the_leaving_atom": 109}, {"atoms": "Ge2–O4", "group": "OH", "length_ang": 1.758, "bond_order": 0.8, "charge": -0.84, "hydrogen_bonds_accepted": 1, "angle_from_the_leaving_atom": 114}, {"atoms": "Ge2–O7", "group": "O(S)", "length_ang": 3.458, "bond_order": 0, "charge": -1.03, "hydrogen_bonds_accepted": 0, "angle_from_the_leaving_atom": 77}]}, {"point": "intermediate 4", "what": "an adduct", "molecules": "GeSiH₇SO₈⁻ + H₃O⁺ + 2 H₂O", "free_energy_at_25_C_kJ_per_mol": {"ωB97M-V": 32.8, "PBE0-D3(BJ)": 33.4, "r²SCAN-D4": 25.1, "LC-ωPBE-D3(BJ)": 37.7, "ωB97M-V in C-PCM": 26.9}, "energy_without_thermal_terms_by_ωB97M-V_kJ_per_mol": -43.5, "centre": "Ge2", "centre's_charge": 1.74, "centre's_neighbours": [{"atoms": "Ge2–O5", "group": "O(Si), which leaves", "length_ang": 1.766, "bond_order": 0.74, "charge": -0.97, "hydrogen_bonds_accepted": 0}, {"atoms": "Ge2–O1", "group": "OH", "length_ang": 1.794, "bond_order": 0.73, "charge": -0.83, "hydrogen_bonds_accepted": 1, "angle_from_the_leaving_atom": 119}, {"atoms": "Ge2–O3", "group": "OH", "length_ang": 1.862, "bond_order": 0.59, "charge": -0.8, "hydrogen_bonds_accepted": 1, "angle_from_the_leaving_atom": 97}, {"atoms": "Ge2–O4", "group": "OH", "length_ang": 1.787, "bond_order": 0.75, "charge": -0.84, "hydrogen_bonds_accepted": 1, "angle_from_the_leaving_atom": 118}, {"atoms": "Ge2–O7", "group": "O(S)", "length_ang": 2.166, "bond_order": 0.3, "charge": -0.94, "hydrogen_bonds_accepted": 0, "angle_from_the_leaving_atom": 85}]}, {"point": "saddle 5", "what": "Between the two ends of its descents, H24 moves from O12 to O5.", "unstable_mode_per_cm": "408i", "that_mode_mostly_changes": ["O12–H24", "O5–H24"], "free_energy_at_25_C_kJ_per_mol": {"ωB97M-V": 41.4, "PBE0-D3(BJ)": 38.3, "r²SCAN-D4": 30.0, "LC-ωPBE-D3(BJ)": 41.6, "ωB97M-V in C-PCM": 39.7}, "energy_without_thermal_terms_by_ωB97M-V_kJ_per_mol": -26.9, "centre": "Ge2", "centre's_charge": 1.74, "centre's_neighbours": [{"atoms": "Ge2–O5", "group": "OH(Si), which leaves", "length_ang": 1.953, "bond_order": 0.45, "charge": -0.88, "hydrogen_bonds_accepted": 0}, {"atoms": "Ge2–O1", "group": "OH", "length_ang": 1.812, "bond_order": 0.68, "charge": -0.8, "hydrogen_bonds_accepted": 1, "angle_from_the_leaving_atom": 90}, {"atoms": "Ge2–O3", "group": "OH", "length_ang": 1.786, "bond_order": 0.75, "charge": -0.85, "hydrogen_bonds_accepted": 1, "angle_from_the_leaving_atom": 90}, {"atoms": "Ge2–O4", "group": "OH", "length_ang": 1.779, "bond_order": 0.76, "charge": -0.85, "hydrogen_bonds_accepted": 0, "angle_from_the_leaving_atom": 87}, {"atoms": "Ge2–O9", "group": "O(S)", "length_ang": 1.96, "bond_order": 0.48, "charge": -0.94, "hydrogen_bonds_accepted": 0, "angle_from_the_leaving_atom": 175}], "other_changing_bonds": [{"atoms": "O5–H24", "length_ang": 1.164, "bond_order": 0.46}, {"atoms": "O12–H24", "length_ang": 1.26, "bond_order": 0.37}]}, "intermediate 3", "saddle 4", "the products' complex"], "barrier_at_25_C_kJ_per_mol": {"ωB97M-V": 41.4, "PBE0-D3(BJ)": 40.9, "r²SCAN-D4": 38.5, "LC-ωPBE-D3(BJ)": 45.3, "ωB97M-V in C-PCM": 46.3}}, "net_reaction": {"about": "That bond's reaction with the neutral reagent, between separate molecules in the continuum with no explicit water, each at 1 mol/L but for water, which is pure. Against eight measured equilibria, ωB97M-V's net reactions are 28 kJ/mol (109%) too favourable for the four in which HF replaces a borate's OH, and 6 (47%) off on average for the rest.", "smiles": "O=S(=O)(O)O + [OH][Ge]([OH])([OH])[O][SiH3] >> O=S(=O)(O)[O][Ge]([OH])([OH])[OH] + O[SiH3]", "free_energy_at_25_C_kJ_per_mol": {"ωB97M-V": 5.6, "PBE0-D3(BJ)": 5.9, "r²SCAN-D4": 6.1, "LC-ωPBE-D3(BJ)": 7.2, "CCSD(T)": 7.0, "ωB97M-V in C-PCM": 11.5}, "energy_without_thermal_terms_by_ωB97M-V_kJ_per_mol": 1.0}, "other_saddles_or_held_points": {"about": "These are the structures' own B3LYP-D4 energies, with no thermal terms, above the reactants' complex. None is on the paths above.", "list": [{"between": ["the reactants' complex", "intermediate 3"], "is_a_saddle": true, "energy_kJ_per_mol": 40.7, "changing_bonds_ang": ["Ge–O 1.98", "O–H 1.08", "O–H 1.20", "O–H 1.40", "O–H 1.22"]}, {"between": ["intermediate 4", "intermediate 1"], "is_a_saddle": true, "energy_kJ_per_mol": 43.2, "changing_bonds_ang": ["O–H 1.14", "O–H 1.28"]}, {"between": ["the products' complex", "intermediate 2"], "is_a_saddle": true, "energy_kJ_per_mol": 59.7, "changing_bonds_ang": ["Ge–O 2.08", "O–H 1.19", "O–H 1.24"]}]}, "starts_in_the_search": 9186, "series": ["Ge–OSiH₃, with OH or F on the centre, in which what changes is the number of F groups on the centre", "Ge(OH)₃–OSiH₃ with each etchant"], "structures_ang": {"the separate cluster": ["O 1.865 -1.162 -1.121", "Ge 0.266 -0.451 -0.840", "O -0.191 0.815 -1.991", "O -1.086 -1.580 -1.021", "O 0.420 0.152 0.808", "Si -0.483 0.978 1.921", "H 1.944 -1.561 -2.004", "H 0.478 1.516 -2.065", "H -0.996 -2.368 -0.460", "H -0.630 2.396 1.510", "H 0.240 0.899 3.210", "H -1.827 0.366 2.054"], "the reactants' complex": ["O 0.807 -2.041 0.775", "Ge 1.421 -0.726 -0.271", "O 1.632 0.815 0.558", "O 0.218 -0.646 -1.569", "O 2.996 -1.238 -0.857", "Si 4.465 -0.552 -1.201", "O -2.840 1.594 -0.629", "S -1.485 2.423 -0.703", "O -0.735 1.915 -1.855", "O -0.766 2.149 0.556", "O -1.921 3.796 -0.827", "O -1.546 0.681 2.719", "O -1.623 -1.598 1.642", "O -2.364 -1.019 -0.772", "H 1.461 -2.367 1.415", "H 0.791 1.334 0.593", "H -0.013 0.290 -1.792", "H 5.141 -0.138 0.052", "H 4.290 0.629 -2.080", "H 5.268 -1.586 -1.892", "H -2.681 0.601 -0.689", "H -2.048 -1.440 0.735", "H -1.345 1.293 1.970", "H -2.404 0.967 3.071", "H -1.615 -0.669 2.123", "H -0.663 -1.822 1.420", "H -1.468 -1.090 -1.186", "H -2.973 -1.553 -1.307"], "saddle 1": ["O -0.719 -1.037 -0.384", "Ge -0.512 0.408 0.666", "O -1.696 1.732 0.640", "O 1.155 0.778 1.285", "O -1.112 -0.397 2.170", "Si -1.760 0.126 3.584", "O 1.875 0.572 -2.735", "S 1.574 1.583 -1.707", "O 0.212 1.307 -1.124", "O 2.561 1.403 -0.550", "O 1.656 2.934 -2.219", "O -1.427 -1.298 -4.530", "O 0.326 -1.505 -2.670", "O 1.974 -0.656 3.305", "H -1.067 -1.786 0.129", "H -1.522 2.341 -0.096", "H 1.973 1.078 0.414", "H -1.096 1.369 4.054", "H -1.568 -0.940 4.598", "H -3.214 0.392 3.440", "H 0.968 -0.726 -2.766", "H 2.928 -0.838 3.284", "H -2.083 -0.606 -4.344", "H -1.944 -2.113 -4.637", "H -0.126 -1.368 -1.763", "H -0.391 -1.418 -3.402", "H 1.554 -1.531 3.312", "H 1.481 0.196 2.046"], "intermediate 1": ["O -0.939 0.617 1.287", "Ge 0.309 -0.512 0.636", "O 1.778 0.529 1.536", "O 1.154 -0.114 -0.885", "O 0.780 -1.891 1.638", "Si 0.264 -3.468 1.653", "O -1.107 -1.537 -0.185", "S -1.581 -1.680 -1.659", "O -0.375 -1.659 -2.501", "O -2.446 -0.509 -1.940", "O -2.320 -2.927 -1.736", "O 1.707 3.016 0.871", "O -1.997 1.767 -0.816", "O 0.381 2.435 -1.508", "H -0.572 1.257 1.918", "H 1.801 0.447 2.505", "H -2.205 0.901 -1.324", "H 0.447 -4.108 0.330", "H 1.118 -4.151 2.653", "H -1.154 -3.570 2.069", "H 0.776 -0.654 -1.622", "H 1.799 1.528 1.306", "H 1.274 2.993 -0.013", "H 2.579 3.415 0.724", "H -1.114 2.124 -1.201", "H -1.726 1.441 0.102", "H 0.598 2.784 -2.386", "H 0.772 1.527 -1.453"], "saddle 2": ["O -1.224 1.744 -0.356", "Ge 0.366 0.761 0.276", "O 0.415 1.742 1.754", "O 1.128 1.154 -1.278", "O 1.909 -0.203 0.932", "Si 3.041 0.320 2.059", "O -2.682 -1.820 -0.193", "S -1.270 -1.781 -0.550", "O -1.013 -1.272 -1.893", "O -0.577 -3.049 -0.291", "O -0.617 -0.769 0.476", "O -3.375 0.770 0.759", "O -1.810 1.220 -2.832", "O 1.992 -2.516 0.237", "H -1.412 1.654 -1.350", "H -0.210 2.485 1.722", "H 2.024 0.782 -1.326", "H 2.476 0.292 3.425", "H 3.490 1.683 1.705", "H 4.165 -0.639 1.959", "H -1.189 1.556 -3.497", "H -3.310 -0.165 0.466", "H -4.202 1.101 0.374", "H -2.079 1.454 0.108", "H 1.965 -1.358 0.569", "H -1.565 0.277 -2.700", "H 2.505 -2.606 -0.584", "H 1.059 -2.814 0.029"], "intermediate 2": ["O -1.248 1.732 -0.371", "Ge 0.323 0.768 0.250", "O 0.428 1.720 1.740", "O 1.121 1.138 -1.286", "O 1.934 -0.191 0.934", "Si 3.054 0.330 2.097", "O -2.698 -1.759 -0.194", "S -1.283 -1.785 -0.550", "O -1.006 -1.277 -1.891", "O -0.645 -3.073 -0.288", "O -0.586 -0.792 0.479", "O -3.382 0.803 0.764", "O -1.823 1.207 -2.831", "O 2.046 -2.585 0.197", "H -1.441 1.639 -1.369", "H -0.177 2.480 1.735", "H 2.018 0.769 -1.318", "H 2.455 0.271 3.444", "H 3.470 1.701 1.746", "H 4.184 -0.618 1.988", "H -1.204 1.554 -3.493", "H -3.314 -0.132 0.467", "H -4.207 1.136 0.377", "H -2.108 1.458 0.104", "H 2.001 -1.192 0.606", "H -1.573 0.265 -2.706", "H 2.536 -2.690 -0.634", "H 1.124 -2.878 0.001"], "saddle 3": ["O 0.140 1.174 -1.818", "Ge 0.917 0.340 -0.296", "O 1.097 1.858 0.607", "O 2.207 -0.502 -1.188", "O 1.668 -0.498 1.351", "Si 2.361 0.226 2.713", "O -2.760 -1.450 -0.597", "S -1.342 -1.663 -0.876", "O -0.960 -1.329 -2.247", "O -0.880 -2.988 -0.461", "O -0.599 -0.635 0.075", "O -1.703 2.659 -1.315", "O -3.591 1.177 -0.365", "O 1.281 -2.978 1.260", "H -0.240 0.465 -2.379", "H 0.834 2.637 0.090", "H 2.155 -0.308 -2.138", "H 3.471 1.098 2.283", "H 2.862 -0.905 3.524", "H 1.337 0.984 3.460", "H -3.324 0.229 -0.428", "H -2.029 3.083 -2.127", "H -0.810 1.949 -1.577", "H -2.464 2.087 -0.942", "H 1.551 -1.541 1.340", "H -3.722 1.343 0.581", "H 2.023 -3.438 0.835", "H 0.520 -3.072 0.637"], "intermediate 3": ["O 0.034 1.664 0.180", "Ge -0.522 0.485 -1.033", "O 0.084 -1.209 -0.861", "O -1.888 0.817 -2.118", "O -1.973 -0.006 0.285", "Si -3.605 -0.367 -0.018", "O 2.921 1.367 -3.391", "S 2.305 0.749 -2.231", "O 2.508 -0.705 -2.154", "O 0.763 0.970 -2.385", "O 2.682 1.409 -0.960", "O -1.016 -0.254 2.708", "O 1.005 -1.510 1.535", "O 3.003 0.017 1.362", "H 0.956 1.914 -0.029", "H -1.645 -0.084 1.239", "H -1.589 1.041 -3.015", "H -4.326 0.867 -0.382", "H -4.110 -0.913 1.260", "H -3.671 -1.377 -1.091", "H 0.902 -1.318 -1.398", "H -1.562 -0.747 3.343", "H -0.816 0.597 3.134", "H 0.315 -1.058 2.105", "H 1.850 -0.892 1.498", "H 0.616 -1.485 0.591", "H 2.934 0.495 0.496", "H 3.844 -0.466 1.330"], "saddle 4": ["O -0.062 1.844 -0.269", "Ge -0.091 0.589 -1.497", "O 0.220 -1.077 -0.926", "O -1.537 0.729 -2.489", "O -2.162 0.288 0.538", "Si -3.658 -0.162 -0.024", "O 3.520 0.833 -3.555", "S 2.828 0.444 -2.345", "O 2.699 -1.004 -2.160", "O 1.327 0.979 -2.566", "O 3.317 1.121 -1.143", "O -1.130 -0.523 2.937", "O 0.980 -1.225 1.563", "O 2.782 0.539 1.485", "H -0.843 1.698 0.304", "H -1.854 -0.055 1.411", "H -1.651 -0.018 -3.101", "H -4.528 -0.521 1.124", "H -3.551 -1.328 -0.934", "H -4.234 0.988 -0.756", "H 1.047 -1.396 -1.361", "H -1.555 -1.249 3.423", "H -1.036 0.202 3.577", "H 0.217 -0.941 2.161", "H 1.730 -0.497 1.580", "H 0.624 -1.219 0.616", "H 2.980 0.726 0.535", "H 3.619 0.236 1.871"], "the products' complex": ["O 1.564 1.042 -2.925", "Ge 1.173 0.179 -1.442", "O 2.651 -0.409 -0.670", "O 0.207 -1.287 -1.618", "O 1.790 -0.965 1.899", "Si 1.613 0.300 2.978", "O -0.390 3.552 -0.188", "S -0.847 2.182 -0.297", "O -1.677 1.751 0.825", "O -1.424 1.851 -1.605", "O 0.474 1.276 -0.182", "O -2.357 -0.937 0.890", "O -2.388 -0.724 -1.914", "O -0.224 -2.240 0.818", "H 0.780 1.382 -3.391", "H 3.394 0.216 -0.722", "H -0.754 -1.128 -1.851", "H 0.173 0.603 3.131", "H 2.163 -0.134 4.284", "H 2.349 1.484 2.481", "H -2.260 0.251 -1.932", "H -1.123 -1.689 0.945", "H -2.599 -1.011 -0.060", "H -2.132 0.018 0.989", "H 2.250 -0.778 1.044", "H -2.928 -0.948 -2.687", "H 0.513 -1.782 1.341", "H 0.007 -2.056 -0.142"], "held point 1": ["O -1.012 0.868 1.157", "Ge 0.708 0.429 1.031", "O 1.710 1.911 1.069", "O 1.063 -0.214 -0.566", "O 1.184 -0.624 2.345", "Si 1.274 -2.228 2.754", "O -1.450 -2.254 0.709", "S -1.397 -2.764 -0.657", "O -0.102 -2.454 -1.296", "O -2.501 -1.980 -1.491", "O -1.776 -4.158 -0.805", "O 1.136 3.465 -0.936", "O -2.258 0.599 -1.303", "O 0.261 1.626 -2.366", "H -1.169 1.628 1.743", "H 0.739 2.736 -1.610", "H -2.377 -0.967 -1.426", "H 2.399 -2.352 3.711", "H 0.020 -2.659 3.410", "H 1.541 -3.058 1.557", "H 0.626 -1.087 -0.796", "H 1.762 2.335 1.942", "H 1.386 2.952 -0.092", "H 0.429 4.094 -0.704", "H -1.557 0.951 -1.886", "H -1.912 0.769 -0.397", "H 0.651 1.573 -3.254", "H 0.623 0.860 -1.845"], "intermediate 4": ["O -1.085 0.577 1.329", "Ge 0.464 -0.197 0.858", "O 1.487 1.178 1.587", "O 1.111 -0.011 -0.797", "O 1.113 -1.501 1.856", "Si 0.934 -3.147 1.893", "O -0.897 -1.704 0.103", "S -1.326 -2.159 -1.255", "O -0.266 -1.882 -2.224", "O -2.568 -1.286 -1.629", "O -1.798 -3.521 -1.236", "O 1.018 3.358 0.513", "O -2.316 1.165 -1.057", "O 0.182 2.370 -1.691", "H -0.917 1.348 1.896", "H 1.281 2.437 1.012", "H -2.430 -0.263 -1.449", "H 1.951 -3.629 2.858", "H -0.411 -3.541 2.372", "H 1.197 -3.755 0.568", "H 0.768 -0.693 -1.420", "H 2.435 0.972 1.623", "H 0.690 3.079 -0.425", "H 1.822 3.897 0.404", "H -1.573 1.627 -1.500", "H -2.008 1.085 -0.123", "H 0.540 2.710 -2.526", "H 0.603 1.485 -1.538"], "saddle 5": ["O -1.271 -0.255 -0.799", "Ge -0.250 0.832 0.229", "O 1.434 0.342 0.564", "O -0.981 2.291 0.939", "O -0.837 -0.132 1.823", "Si -1.548 0.492 3.214", "O 1.456 0.788 -3.194", "S 1.462 1.946 -2.257", "O 0.177 1.824 -1.406", "O 2.612 1.859 -1.346", "O 1.385 3.210 -2.969", "O -0.427 -2.511 1.637", "O -0.396 -0.898 -3.068", "O 1.698 -2.358 0.115", "H -1.739 -0.935 -0.287", "H 2.055 0.842 -0.020", "H -0.860 3.062 0.362", "H -1.692 -0.672 4.119", "H -2.876 1.061 2.906", "H -0.667 1.508 3.826", "H 0.374 -0.197 -3.171", "H 1.507 -2.541 -0.818", "H -0.190 -2.912 2.490", "H -0.641 -1.278 1.777", "H -0.830 -0.691 -2.143", "H -1.059 -0.727 -3.762", "H 0.392 -2.574 1.048", "H 1.713 -1.373 0.188"]}, "run_times": ["search by a learned potential (OrbMol-v2) plus a model of solvation (28 atoms): 623 s on 32 vCPUs (AMD EPYC).", "convergence of saddles, with the descents to their ends, by B3LYP-D4 in C-PCM water, in PySCF, 8 runs (28 atoms): 491 to 1,427 s each on 16 vCPUs (AMD EPYC, Intel Xeon).", "relaxation of the lowest candidates by B3LYP-D4 in C-PCM water, in PySCF, 7 runs (28 atoms): 165 to 752 s each on 16 vCPUs (AMD EPYC, Intel Xeon).", "vibrations by B3LYP-D4 in C-PCM water, in PySCF, 12 runs (28 atoms): 690 to 1,010 s each on 32 vCPUs (AMD EPYC, Intel Xeon).", "def2-TZVPD single points in PySCF, in four functionals in SMD water, and in ωB97M-V also in C-PCM and a vacuum, 14 runs (28 atoms): 829 to 1,411 s each on 8 vCPUs (AMD EPYC, Intel Xeon).", "search by a learned potential (OrbMol-v2) plus a model of solvation, 5 runs (12 to 16 atoms): 72 to 413 s each on 16 vCPUs (AMD EPYC, Intel Xeon).", "relaxation of the lowest candidates by B3LYP-D4 in C-PCM water, in PySCF, 5 runs (6 to 16 atoms): 17 to 307 s each on 4 vCPUs (AMD EPYC, Intel Xeon).", "vibrations by B3LYP-D4 in C-PCM water, in PySCF, 3 runs (6 to 12 atoms): 21 to 275 s each on 4 vCPUs (AMD EPYC).", "vibrations by B3LYP-D4 in C-PCM water, in PySCF, 3 runs (13 to 16 atoms): 167 to 191 s each on 16 vCPUs (AMD EPYC, Intel Xeon).", "def2-TZVPD single points in PySCF, in four functionals in SMD water, and in ωB97M-V also in C-PCM and a vacuum, 6 runs (6 to 16 atoms): 39 to 279 s each on 4 vCPUs (AMD EPYC).", "search by a learned potential (OrbMol-v2) plus a model of solvation, 2 runs (6 to 7 atoms): 18 to 141 s each on 4 vCPUs (AMD EPYC).", "relaxation of the lowest candidates by B3LYP-D4 in C-PCM water, in PySCF (13 atoms): 166 s on 8 vCPUs (AMD EPYC)."]}